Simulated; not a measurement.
{"formula": "SbP", "space_group": "C2", "property": "band gap", "method": {"name": "HSE06, without phonons or spin–orbit coupling, but for the values that name the coupling", "program": "dft", "known_error": "In our tests HSE06 closed several narrow gaps, of up to 0.3 eV, and an optical one of 0.75 eV. A zero can also be false where the real crystal has a lower symmetry."}, "caution": "The crystal's structure or ground state is in some doubt; see the notes after the results.", "values": {"band_gap_eV": 0.0, "band_gap_with_spin_orbit_eV": 0.0}, "structure": {"cell": {"a": 6.254, "b": 11.179, "c": 3.195, "beta": 103.55}, "sites": [["Sb", "4c", 0.2366, 0, 0.1054], ["P", "4c", 0.1234, 0.7211, 0.8066]], "relaxed_in": "r²SCAN+rVV10", "starting_structure": "a calculated one from the Alexandria database"}, "ground_state": {"method": "r²SCAN+rVV10", "program": "dft", "energy_above_hull_meV_per_atom": 146, "band_gap_eV": 0.0, "band_gap_with_spin_orbit_eV": 0.0, "magnetic_order": "none"}, "notes_on_the_results": {"notes": ["When HSE06 is made self-consistent with spin–orbit coupling, there is still no gap.", "The remaining notes are on the crystal's structure and ground state.", "Another structure of this formula, one built by analogy with a form of SbAs, in space group R3m, lies 65 meV per atom below the crystal."]}, "run_times": {"this_property": ["HSE06 single point with band energies (4 atoms, 160 k-points, bands at 6 k-points): 16 s on 16 vCPUs (Intel Xeon).", "r²SCAN+SOC single point with band energies (4 atoms, 280 k-points, with a search for the band edges over many further k-points): 14 s on 16 vCPUs (Intel Xeon).", "HSE06+SOC single point with band energies (4 atoms, 160 k-points, bands at 3 k-points): 2.5 min on 16 vCPUs (Intel Xeon).", "r²SCAN single point (4 atoms, 105 k-points): 6 s on 4 vCPUs (Intel Xeon).", "r²SCAN single point (4 atoms, 2,299 k-points): 21 s on 16 vCPUs (Intel Xeon).", "r²SCAN single point with band energies (4 atoms, 400 k-points, bands at 635 k-points): 10 s on 16 vCPUs (Intel Xeon).", "Together these used 57 vCPU-minutes."]}}